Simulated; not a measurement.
{"material": "amorphous Cu₆₆Si₃₄", "nominal_atomic_percent": {"Cu": 66.0, "Si": 34.0}, "how_its_cells_were_made": "The learned potential PET-MAD-S 1.6 cooled 6 melts of about 100 atoms (starting temperature 1100 to 1200 K) at 12 to 38 K/ps, with its pressure corrected to DFT's, to 45% of their starting temperature, and then to 300 K in a few ps. VASP, in r²SCAN at one k-point, without spin, then relaxed each glass's atoms and volume at 0 K. So fast a quench leaves more disorder than a real glass has, and the composition may really crystallise or unmix.", "cell": "Number 1 of 6. One cell's values scatter about the glass's.", "atoms_in_the_cell": {"Cu": 66, "Si": 34}, "structure": {"method": "A learned potential's quench, relaxed in r²SCAN by VASP.", "cubic_cell_side_angstrom": 10.818, "positions_angstrom": {"Cu": [[7.26, 2.09, 3.73], [10.11, 8.54, 7.03], [0.5, 1.22, 4.68], [3.94, 8.58, 0.61], [3.29, 10.16, 2.58], [6.8, 5.31, 0.74], [5.78, 3.42, 10.1], [2.12, 7.81, 4.64], [5.92, 4.03, 7.37], [8.69, 3.89, 10.75], [4.75, 1.02, 3.81], [6.57, 8.05, 3.87], [10.16, 9.09, 9.58], [5.31, 3.53, 3.38], [7.19, 1.89, 6.26], [2.74, 10.32, 9.96], [0.45, 4.8, 10.17], [4.91, 0.28, 6.23], [3.85, 1.73, 9.74], [8.78, 1.86, 1.55], [4.54, 2.22, 1.44], [2.29, 1.49, 0.81], [6.96, 10.48, 4.43], [7.31, 5.32, 9.08], [7.8, 8.51, 5.97], [0.01, 3.67, 6.0], [0.37, 6.93, 8.76], [8.15, 4.28, 2.76], [1.8, 3.6, 4.3], [1.47, 5.69, 2.88], [0.05, 2.74, 0.56], [6.81, 1.06, 10.3], [1.41, 4.73, 7.84], [4.58, 7.24, 5.49], [10.39, 2.98, 3.09], [0.65, 6.81, 0.75], [5.18, 10.22, 9.04], [0.69, 9.52, 1.0], [10.02, 5.28, 4.08], [6.01, 5.8, 3.07], [0.43, 0.53, 10.22], [6.83, 6.44, 6.87], [3.23, 3.98, 0.09], [3.81, 8.19, 8.83], [8.38, 4.27, 6.62], [1.46, 9.28, 8.09], [3.31, 4.25, 6.3], [10.63, 7.54, 3.0], [3.26, 9.23, 6.41], [9.22, 0.29, 3.45], [0.86, 9.78, 3.45], [9.47, 2.09, 7.41], [3.62, 5.46, 4.05], [2.63, 6.06, 9.67], [3.58, 6.09, 1.34], [9.17, 6.33, 10.6], [4.5, 6.11, 7.76], [5.62, 1.68, 8.11], [9.08, 0.02, 5.98], [6.34, 9.46, 0.36], [8.78, 10.48, 0.38], [4.23, 7.73, 3.03], [6.23, 7.62, 9.42], [2.81, 1.67, 5.68], [6.54, 0.6, 1.93], [8.27, 6.72, 2.3]], "Si": [[10.55, 0.11, 7.9], [1.61, 2.81, 9.57], [5.6, 5.04, 5.27], [1.15, 2.06, 7.38], [7.72, 9.4, 2.32], [1.35, 5.64, 5.43], [3.12, 3.86, 2.38], [2.1, 8.01, 2.21], [9.73, 8.95, 4.62], [9.87, 6.23, 6.32], [9.68, 4.98, 8.49], [1.84, 8.22, 10.2], [5.0, 2.65, 5.62], [4.74, 9.5, 4.48], [3.06, 0.48, 7.8], [4.92, 5.69, 10.12], [9.23, 1.65, 9.9], [5.57, 8.61, 7.13], [4.56, 0.1, 0.55], [0.99, 9.97, 5.81], [5.97, 7.44, 1.38], [7.63, 2.88, 8.64], [8.53, 7.45, 8.54], [0.34, 0.85, 2.06], [9.43, 8.31, 1.0], [7.06, 10.52, 7.21], [2.42, 1.58, 3.21], [10.3, 4.9, 1.61], [2.29, 7.04, 7.17], [9.14, 2.39, 5.0], [7.89, 6.22, 4.7], [3.78, 3.83, 8.59], [6.72, 2.99, 1.48], [7.71, 9.64, 9.28]]}}, "density": {"method": "The volume that VASP's r²SCAN gave after the learned potential's quench.", "known_error": "Against 31 measured amorphous metals it was 3% high on average, and its root-mean-square error in a change was 9%.", "g_per_cm3": 6.75}, "resistivity": {"method": "Calculated by the Kubo–Greenwood formula, in r²SCAN without spin, by our plane-wave PAW DFT code, at 500 eV on a shifted 3×3×3 mesh. The formula's delta function is broadened to a half-width of 0.1 eV at 1/e of its height. The conductivity is averaged over the axes. The structure is VASP's relaxed one, with no thermal motion, so the temperature enters only by the Fermi function. Spin–orbit coupling, localisation beyond the cell, and a real sample's impurities, voids and surfaces are left out.", "known_error": "It narrowly missed our bar on 93 measured amorphous metals with under 40% of Mn, Fe and Co. It was about 10% low on average, and the root-mean-square error of the logarithm was 26% (32% among films), against 53% for one constant. By a split made afterwards, the 71 that are based on transition metals give 21% against 28%, with 83% of clearly different pairs in the right order, where our bar is 85%. All ten that measure over 300 µΩ cm came out at 0.4 to 0.7 of that. Only one of the 93 held nitrogen, and none was a boride or phosphide of an early transition metal.", "cautions": ["Some of these results are doubtful; see the notes after them."], "at_300_k_microohm_cm": 122.0, "at_other_broadenings_microohm_cm": {"0.05 eV": 173.0, "0.2 eV": 112.0, "0.4 eV": 110.0}, "notes_on_the_results": {"cautions": ["In this cell, Bragg reflections are stronger than in most of our glasses, and such partial order can lower the resistivity.", "Halving or doubling the broadening changes it by over a fifth, so it isn't converged.", "Among the checked alloys that were calculated at 100 to 200 µΩ cm, one constant did as well as this method (22%), so a small difference from another such alloy may not be real."]}}, "density_of_states": {"method": "Our sums over the same levels, in r²SCAN without spin, by our plane-wave PAW DFT code, each broadened by exp(−x²/s²) with s = 0.15 eV, and counting both spins.", "known_error": "It wasn't checked against measurements. A measured Sommerfeld coefficient is larger than the bare one, by the electrons' coupling to vibrations and spins.", "at_the_fermi_level_per_ev_and_atom": 0.27}, "run_times": ["r²SCAN ground state and Kubo–Greenwood sums in our DFT code (100 atoms): 197 s on 16 vCPUs (AMD EPYC)."]}